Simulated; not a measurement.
{"material": "amorphous Sn₆₈In₁₈W₈Zn₆ oxide", "nominal_atomic_percent": {"In": 6.14, "O": 65.87, "Sn": 23.21, "W": 2.73, "Zn": 2.05}, "how_its_cells_were_made": "The learned potential PET-MAD-S 1.6 cooled 6 melts of about 99 atoms (starting temperature 3200 to 3600 K) at 70 to 79 K/ps, with its pressure corrected to DFT's, to 45% of their starting temperature, and then to 300 K in a few ps. VASP, in r²SCAN+rVV10 without spin, then relaxed each glass's atoms and volume at 0 K. Springs kept the hot anions from pairing. So fast a quench leaves more disorder than a real glass has, and the composition may really crystallise or unmix.", "cell": "Number 6 of 6. One cell's values scatter about the glass's.", "atoms_in_the_cell": {"In": 6, "O": 66, "Sn": 23, "W": 3, "Zn": 2}, "structure": {"method": "A learned potential's quench, last relaxed in r²SCAN+rVV10 by our DFT code.", "cubic_cell_side_angstrom": 10.953, "positions_angstrom": {"In": [[6.86, 4.75, 1.69], [0.28, 2.01, 4.31], [1.48, 5.15, 5.29], [5.07, 7.13, 7.33], [7.89, 8.91, 7.77], [8.43, 9.55, 1.1]], "O": [[3.96, 9.05, 10.42], [6.26, 7.38, 3.59], [9.28, 5.63, 9.49], [6.46, 2.32, 2.43], [1.56, 1.22, 5.95], [0.89, 1.8, 8.36], [5.13, 5.06, 8.07], [8.96, 8.64, 2.76], [0.55, 4.47, 9.02], [9.81, 7.96, 8.04], [9.21, 9.52, 6.16], [4.11, 7.92, 1.96], [3.89, 8.38, 4.67], [5.2, 0.36, 0.4], [6.72, 7.95, 6.06], [0.57, 7.11, 10.16], [2.68, 5.63, 3.59], [10.15, 1.83, 10.39], [7.92, 5.1, 3.41], [6.92, 4.51, 5.72], [8.79, 5.82, 6.93], [3.46, 0.42, 8.1], [10.94, 3.85, 0.72], [4.9, 4.99, 2.45], [2.98, 3.08, 9.3], [9.6, 1.18, 6.79], [8.45, 6.23, 0.95], [4.66, 6.02, 5.56], [4.96, 9.36, 7.63], [7.3, 1.62, 5.04], [6.66, 7.51, 8.68], [9.41, 7.07, 4.81], [3.09, 10.45, 1.53], [7.28, 10.86, 7.15], [1.61, 3.47, 4.02], [1.86, 1.0, 10.88], [1.28, 9.76, 8.84], [4.58, 3.11, 4.54], [8.05, 3.31, 0.63], [2.83, 4.16, 6.65], [8.36, 0.65, 1.2], [10.68, 9.65, 0.53], [6.41, 8.94, 0.78], [8.89, 3.33, 8.16], [10.72, 3.99, 6.21], [2.69, 3.41, 0.95], [9.93, 0.35, 4.35], [9.81, 10.53, 8.68], [3.1, 5.78, 10.2], [4.81, 2.33, 7.19], [5.15, 2.87, 10.91], [7.47, 10.09, 4.33], [3.69, 1.75, 2.68], [4.98, 0.04, 5.31], [3.02, 7.52, 7.95], [0.97, 9.45, 6.21], [0.27, 6.35, 1.94], [9.55, 2.88, 3.36], [5.33, 10.3, 2.84], [0.62, 6.21, 7.16], [6.09, 5.47, 10.75], [8.61, 8.52, 10.21], [0.94, 7.26, 4.73], [7.14, 1.22, 9.47], [0.36, 1.31, 2.21], [0.97, 9.33, 3.06]], "Sn": [[5.73, 9.16, 4.52], [7.53, 6.33, 4.93], [3.62, 1.59, 0.67], [4.36, 6.63, 3.57], [1.14, 10.61, 1.5], [6.77, 1.7, 0.46], [10.61, 7.88, 6.24], [10.59, 7.73, 3.14], [3.22, 9.42, 8.64], [9.66, 2.32, 1.44], [1.79, 6.15, 8.83], [5.35, 0.4, 7.27], [3.25, 3.77, 2.9], [0.41, 0.11, 7.29], [10.33, 5.71, 0.33], [5.0, 4.14, 6.22], [10.58, 8.87, 9.67], [2.65, 2.29, 7.42], [8.97, 1.41, 8.8], [4.5, 4.46, 9.89], [5.38, 1.36, 3.77], [7.61, 6.65, 10.13], [1.08, 2.8, 10.22]], "W": [[4.7, 9.39, 1.13], [9.92, 4.71, 7.68], [8.51, 0.17, 5.37]], "Zn": [[2.1, 9.0, 4.61], [7.91, 3.36, 4.3]]}}, "density": {"method": "The volume that VASP's r²SCAN+rVV10 gave after the learned potential's quench.", "known_error": "It was 4% from the measured density (root mean square) in 45 oxide glasses and dense films.", "g_per_cm3": 6.52}, "thermal_conductivity": {"method": "Calculated by the harmonic theory of Allen and Feldman, in r²SCAN+rVV10 without spin, by our plane-wave PAW DFT code. That relaxed the cell's atoms again at its volume, to 0.003 eV/Å, and found its force constants by perturbation theory, at 500 eV and Γ. They were interpolated to 4×4×4 wavevectors, with the long-ranged forces of the Born charges. A mode's diffusivity sums its couplings to the others by the heat flux, and we gave that sum's delta function a Gaussian's standard deviation of 1.1 meV, which is four spacings of the lower half of the modes. The modes have Bose–Einstein statistics, and the structure is frozen at every temperature. Anharmonicity, the long free paths of sound waves, any electrons' heat and a film's interfaces are left out.", "known_error": "It usually reads low, and it failed its check on films. For about 55 bulk oxide glasses at room temperature, it gave a median 0.8 of the measured value, and 0.65 to 1.1 for eight in ten. About a quarter of those were measured as diffusivities, which we multiplied by our own heat capacities. For 19 oxide and nitride films the median was 0.8 too, but that range was 0.5 to 1.6, and it predicted the changes between one laboratory's films no better than assuming none. In–Zn and In–Ga–Zn oxides read 0.45 to 0.75, and no oxide of Hf or Zr could be checked. Other temperatures are nearly unchecked, and the cold values can be much lower still, as Si₃N₄'s was at 100 K.", "at_300_k_w_per_m_k": 0.749, "along_x_y_and_z_at_300_k_w_per_m_k": [0.744, 0.781, 0.722], "by_temperature_w_per_m_k": {"100 K": 0.414, "150 K": 0.546, "200 K": 0.639, "250 K": 0.703, "300 K": 0.749, "400 K": 0.805, "500 K": 0.836, "600 K": 0.854}}, "dielectric_response": {"method": "Perturbation theory in r²SCAN+rVV10 by our DFT code, on a shifted 2×2×2 mesh, with the ions' part from the harmonic modes at Γ. One soft mode can dominate that part in a cell.", "known_error": "These weren't themselves checked against measurements. In 356 oxide cells both constants were a median 2% above those of a method in VASP, whose static constant erred by about 25% against measured oxides. That one was 1.6 to 1.8 times too high for five of nine films with much La or Zr, and only 0.4 to 0.6 of the four highest measured constants, those of Nb₂O₅, SrTa₂O₆, LaLuO₃ and a bismuth borate.", "electronic_dielectric_constant": 4.25, "static_dielectric_constant": 15.4, "mean_born_charges_e": {"In": 3.47, "O": -2.1, "Sn": 4.11, "W": 6.24, "Zn": 2.2}}, "run_times": ["r²SCAN+rVV10 relaxation, perturbation theory with a field and Allen–Feldman sums in our DFT code (100 atoms): 593 s on 16 vCPUs (AMD EPYC)."]}